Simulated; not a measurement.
{"material": "Ti₃Pt on AlGaSb₂(001)", "family": "metallic compounds on III–V and II–VI semiconductors", "design": {"semiconductor": "AlGaSb2", "face": "(001)", "contact": "Ti3Pt"}, "name": "Ti₃Pt on AlGaSb₂(001)", "semiconductor": "AlGaSb2", "semiconductor_face": "(001)", "contact": "Ti3Pt", "contact_structure": "relaxed from COD 1523943", "contact_space_group": "Pm-3n", "spin": "none, so any magnetic order is left out", "terminating_element": null, "segregated_element": null, "method": "Periodic cells of alternating semiconductor and contact, each with two interfaces and its own orientation of the contact, which takes the strain. The learned potential PET-MAD chose each cell's endings and arrangement. Our DFT code then relaxed all but the semiconductor's middle in r²SCAN (PAW, 480 eV). A barrier joins r²SCAN's Fermi level to the bulk's HSE06 band edges through the electrostatic potential in that middle, with spin–orbit coupling in the valence edge. It and the interface energy are means of the cell's two interfaces. The interface energy is against the bulk semiconductor and the strained contact, whose strain energy is the learned potential's, at the chemical potentials given, which are in the middle of any range that is left free, and against the pure element for any added atoms. That with no reservoir has each cell at the potentials that favour it least, of those that the two crystals allow with the difference between the two mixed elements held as given. A relaxation has settled once its forces are under 0.12 eV/Å and the next step promises under 0.03 eV, or once they are under 0.35 eV/Å and two steps have gained under 0.03 eV.", "check_against_measurements": {"summary": "This method failed its comparison with measurements on such contacts. Against 47 published barriers of cleanly laid contacts on III–V crystals, nearly all pure metals and two on an antimony-covered face, it was 0.30 eV off (root mean square), and 0.19 eV too low on average. The difference between two contacts on one crystal was 0.22 eV off, which is worse than the 0.17 eV of predicting none, though the difference between two semiconductors under one metal did beat that. These compounds, the ordered alloys and interface energies are unchecked. So these values are this method's, and aren't known to be a real contact's.", "properties": {}}, "notes": ["every interface is clean and at 0 K; the search lets the outer 3 to 4 Å of each crystal mix, which for a reactive metal can take up most or all of the contact, as that may be only 11 Å thick", "the search is short and can miss the lowest arrangement, and the barriers have no image lowering or band bending", "the k-mesh is shifted to leave out the zone's centre, so states at a band's very edge aren't sampled; a negative barrier means that the Fermi level lies in the band, and its size is rough", "VASP supplied the band edges' small steps from the k-mesh to the true extrema, and the spin–orbit shift", "the two mixed elements' chemical potentials differ as the energies of formation of AlSb and GaSb do, or as nearly as the contact allows", "AlGaSb₂ is an ordered crystal, which stands for the alloy with equal parts", "a parent compound's calculated gap is 0.2 to 0.4 eV too narrow, so this crystal's is probably narrower than the real alloy's"], "caution": "Some of these results are doubtful; see the notes after them.", "electron_barrier_eV": 0.6, "hole_barrier_eV": 0.25, "hse06_band_gap_eV": 0.85, "interface_energy_J_per_m2": 0.56, "interface_energy_with_no_reservoir_J_per_m2": 0.87, "values_are": "means over the cells", "cells_without_a_result": 0, "barrier_standard_error_eV": 0.1, "barrier_standard_error_is": "from the 0.14 eV by which such a contact's cells usually scatter", "chemical_potentials_against_the_elements_eV": {"Al": -0.3, "Ga": -0.23, "Sb": -0.23, "Ti": -0.47, "Pt": -1.4}, "cells": [{"contact_face": "(110)", "contact_strains_percent": [6.3, 0.2], "area_angstrom2": 114.0, "formula": "Al24Ga26Pt19Sb54Ti65", "electron_barrier_eV": 0.6, "hole_barrier_eV": 0.25, "interface_energy_J_per_m2": 0.41, "k_mesh": [4, 2, 1], "largest_force_eV_per_angstrom": 0.08, "relaxation_settled": true, "thickest_mixed_layer_angstrom": 1.2, "contact_atoms": 84, "contact_atoms_over_3.6_angstrom_from_the_semiconductors": 44, "structure_from_the_learned_potential": {"lattice_angstrom": [[8.716, 0.0, 0.0], [0.0, 13.075, 0.0], [-0.209, 4.195, 38.197]], "species": ["Ti", "Ti", "Ti", "Ti", "Ti", "Ti", "Pt", "Pt", "Pt", "Pt", "Pt", "Pt", "Ti", "Ti", "Ti", "Ti", "Ti", "Ti", "Ga", "Ti", "Ti", "Sb", "Ti", "Ti", "Pt", "Sb", "Sb", "Sb", "Sb", "Sb", "Al", "Al", "Al", "Al", "Al", "Al", "Sb", "Sb", "Sb", "Sb", "Sb", "Sb", "Ga", "Ga", "Ga", "Ga", "Ga", "Ga", "Sb", "Sb", "Sb", "Sb", "Sb", "Sb", "Al", "Al", "Al", "Al", "Al", "Al", "Sb", "Sb", "Sb", "Sb", "Sb", "Sb", "Ga", "Ga", "Ga", "Ga", "Ga", "Ga", "Sb", "Sb", "Sb", "Sb", "Sb", "Sb", "Al", "Al", "Al", "Al", "Al", "Al", "Sb", "Sb", "Sb", "Sb", "Sb", "Sb", "Ga", "Ga", "Ga", "Ga", "Ga", "Ga", "Sb", "Sb", "Sb", "Sb", "Sb", "Sb", "Al", "Al", "Al", "Al", "Al", "Al", "Sb", "Sb", "Sb", "Sb", "Sb", "Sb", "Ga", "Ga", "Ga", "Ga", "Ga", "Ga", "Ti", "Ga", "Sb", "Sb", "Sb", "Sb", "Sb", "Sb", "Ti", "Ti", "Ti", "Ti", "Ti", "Ti", "Ti", "Ti", "Ti", "Ti", "Ti", "Ti", "Ti", "Ti", "Ti", "Ti", "Ti", "Ti", "Pt", "Pt", "Pt", "Pt", "Pt", "Pt", "Ti", "Ti", "Ti", "Ti", "Ti", "Ti", "Ti", "Ti", "Ti", "Ti", "Ti", "Ti", "Ti", "Ti", "Ti", "Ti", "Ti", "Ti", "Pt", "Pt", "Pt", "Pt", "Pt", "Pt", "Ti", "Ti", "Ti", "Ti", "Ti", "Ti", "Ti", "Ti", "Ti", "Ti", "Ti", "Ti"], "cartesian_positions_angstrom": [[1.1, 2.778, -15.885], [4.129, 1.649, -15.828], [7.047, 10.4, -15.77], [4.067, 11.487, -15.786], [1.152, 6.06, -15.753], [6.936, 7.138, -15.704], [1.86, 0.053, -15.07], [3.348, 4.41, -14.99], [4.842, 8.791, -14.969], [7.619, 4.457, -14.973], [0.439, 8.707, -14.897], [6.365, 0.057, -14.911], [8.578, 11.39, -13.938], [8.428, 1.849, -13.951], [5.513, 2.65, -13.912], [2.584, 10.564, -13.822], [2.567, 6.965, -13.809], [5.473, 6.094, -13.79], [1.08, 4.388, -13.541], [2.528, 2.222, -13.514], [5.624, 10.937, -13.254], [4.051, 0.032, -13.22], [6.97, 8.749, -13.104], [8.44, 6.602, -12.986], [1.39, 13.053, -12.367], [4.257, 8.569, -12.344], [3.669, 4.438, -12.228], [7.148, 4.222, -12.222], [0.862, 9.082, -12.178], [7.312, 13.06, -12.085], [2.213, 6.583, -11.007], [6.522, 7.239, -10.854], [6.707, 10.177, -10.754], [1.953, 1.708, -10.742], [2.018, 11.323, -10.747], [6.561, 2.106, -10.577], [0.019, 6.525, -9.352], [4.379, 10.9, -9.395], [4.368, 6.609, -9.276], [4.237, 2.137, -9.261], [8.697, 10.882, -9.085], [8.715, 2.226, -9.044], [-0.02, -0.003, -7.618], [8.714, 4.457, -7.67], [8.742, 8.659, -7.69], [4.38, -0.054, -7.736], [4.358, 4.383, -7.749], [4.338, 8.769, -7.73], [6.537, 13.075, -6.152], [6.537, 4.358, -6.152], [6.537, 8.716, -6.152], [2.179, 0.0, -6.152], [2.179, 4.358, -6.152], [2.179, 8.716, -6.152], [6.537, 10.896, -4.608], [6.537, 2.179, -4.608], [6.537, 6.537, -4.608], [2.179, 10.896, -4.608], [2.179, 2.179, -4.608], [2.179, 6.537, -4.608], [0.0, 10.896, -3.064], [8.716, 2.179, -3.064], [8.716, 6.537, -3.064], [4.358, 10.896, -3.064], [4.358, 2.179, -3.064], [4.358, 6.537, -3.064], [0.0, 0.0, -1.532], [8.716, 4.358, -1.532], [8.716, 8.716, -1.532], [4.358, 0.0, -1.532], [4.358, 4.358, -1.532], [4.358, 8.716, -1.532], [6.537, 13.075, 0.0], [6.537, 4.358, 0.0], [6.537, 8.716, 0.0], [2.179, 0.0, 0.0], [2.179, 4.358, 0.0], [2.179, 8.716, 0.0], [6.537, 10.896, 1.544], [6.537, 2.179, 1.544], [6.537, 6.537, 1.544], [2.179, 10.896, 1.544], [2.179, 2.179, 1.544], [2.179, 6.537, 1.544], [0.0, 10.896, 3.088], [8.716, 2.179, 3.088], [8.716, 6.537, 3.088], [4.358, 10.896, 3.088], [4.358, 2.179, 3.088], [4.358, 6.537, 3.088], [0.0, 0.0, 4.62], [8.716, 4.358, 4.62], [8.716, 8.716, 4.62], [4.358, 0.0, 4.62], [4.358, 4.358, 4.62], [4.358, 8.716, 4.62], [6.537, 13.075, 6.152], [6.537, 4.358, 6.152], [6.537, 8.716, 6.152], [2.179, 0.0, 6.152], [2.179, 4.358, 6.152], [2.179, 8.716, 6.152], [6.52, 10.891, 7.7], [6.656, 2.203, 7.757], [6.587, 6.519, 7.712], [2.042, 10.906, 7.67], [2.21, 2.161, 7.706], [2.164, 6.542, 7.631], [4.321, 6.359, 9.13], [4.248, 10.912, 9.158], [8.645, 10.895, 9.271], [0.072, 6.554, 9.243], [4.413, 2.219, 9.246], [0.127, 2.158, 9.383], [0.954, 4.44, 10.716], [3.919, 8.374, 10.749], [3.694, 4.316, 10.843], [0.057, 8.698, 10.9], [4.422, 0.149, 10.906], [8.656, 13.01, 11.027], [4.009, 10.698, 11.851], [6.289, 8.366, 11.874], [7.396, 2.143, 12.938], [2.966, 1.88, 12.917], [1.589, 10.936, 12.937], [0.267, 6.282, 12.945], [4.556, 6.359, 12.945], [6.354, 10.903, 13.017], [2.39, 4.58, 13.3], [2.475, 8.251, 13.333], [5.203, 0.308, 13.564], [8.276, 8.954, 13.59], [8.337, 12.714, 13.689], [5.247, 3.726, 13.643], [6.78, 6.475, 14.682], [5.333, 8.659, 14.723], [3.904, 10.761, 14.788], [8.18, 4.246, 14.782], [0.911, 2.094, 14.815], [2.436, 12.94, 14.86], [3.846, 2.622, 15.511], [1.063, 7.053, 15.494], [3.782, 5.779, 15.509], [0.966, 10.164, 15.562], [6.679, 1.477, 15.579], [6.85, 11.417, 15.646], [3.148, 8.589, 16.325], [1.684, 4.255, 16.332], [6.01, 4.246, 16.329], [7.537, 8.62, 16.346], [4.622, 12.966, 16.393], [0.234, 12.971, 16.419], [5.391, 10.236, 17.33], [8.257, 5.9, 17.267], [2.469, 1.539, 17.309], [5.299, 6.973, 17.26], [8.165, 2.605, 17.331], [2.373, 11.314, 17.333], [3.896, 4.264, 18.077], [6.778, 12.976, 18.157], [0.944, 8.593, 18.095], [2.429, 6.437, 18.096], [5.312, 2.083, 18.171], [8.246, 10.792, 18.184], [3.853, 9.138, 18.948], [6.749, 4.807, 18.953], [0.945, 0.435, 18.993], [6.799, 8.054, 18.959], [0.995, 3.722, 18.933], [3.897, 12.419, 18.983], [4.61, 6.444, 19.829], [7.523, 2.076, 19.877], [1.697, 10.79, 19.881], [0.222, 6.421, 19.812], [3.148, 2.067, 19.865], [6.034, 10.785, 19.892], [2.428, 8.084, 20.706], [5.385, 3.698, 20.757], [8.253, 12.412, 20.782], [2.434, 4.786, 20.665], [5.3, 0.436, 20.75], [8.165, 9.187, 20.747], [0.992, 2.035, 21.606], [3.847, 10.809, 21.625], [6.745, 6.438, 21.593], [8.245, 4.246, 21.679], [2.419, 12.958, 21.724], [5.283, 8.619, 21.7]]}, "structure_relaxed_in_r2scan": {"lattice_angstrom": [[8.716, 0.0, 0.0], [0.0, 13.075, 0.0], [-0.207, 4.199, 38.176]], "species": ["Ti", "Ti", "Ti", "Ti", "Ti", "Ti", "Pt", "Pt", "Pt", "Pt", "Pt", "Pt", "Ti", "Ti", "Ti", "Ti", "Ti", "Ti", "Ga", "Ti", "Ti", "Sb", "Ti", "Ti", "Pt", "Sb", "Sb", "Sb", "Sb", "Sb", "Al", "Al", "Al", "Al", "Al", "Al", "Sb", "Sb", "Sb", "Sb", "Sb", "Sb", "Ga", "Ga", "Ga", "Ga", "Ga", "Ga", "Sb", "Sb", "Sb", "Sb", "Sb", "Sb", "Al", "Al", "Al", "Al", "Al", "Al", "Sb", "Sb", "Sb", "Sb", "Sb", "Sb", "Ga", "Ga", "Ga", "Ga", "Ga", "Ga", "Sb", "Sb", "Sb", "Sb", "Sb", "Sb", "Al", "Al", "Al", "Al", "Al", "Al", "Sb", "Sb", "Sb", "Sb", "Sb", "Sb", "Ga", "Ga", "Ga", "Ga", "Ga", "Ga", "Sb", "Sb", "Sb", "Sb", "Sb", "Sb", "Al", "Al", "Al", "Al", "Al", "Al", "Sb", "Sb", "Sb", "Sb", "Sb", "Sb", "Ga", "Ga", "Ga", "Ga", "Ga", "Ga", "Ti", "Ga", "Sb", "Sb", "Sb", "Sb", "Sb", "Sb", "Ti", "Ti", "Ti", "Ti", "Ti", "Ti", "Ti", "Ti", "Ti", "Ti", "Ti", "Ti", "Ti", "Ti", "Ti", "Ti", "Ti", "Ti", "Pt", "Pt", "Pt", "Pt", "Pt", "Pt", "Ti", "Ti", "Ti", "Ti", "Ti", "Ti", "Ti", "Ti", "Ti", "Ti", "Ti", "Ti", "Ti", "Ti", "Ti", "Ti", "Ti", "Ti", "Pt", "Pt", "Pt", "Pt", "Pt", "Pt", "Ti", "Ti", "Ti", "Ti", "Ti", "Ti", "Ti", "Ti", "Ti", "Ti", "Ti", "Ti"], "cartesian_positions_angstrom": [[1.074, 2.784, -15.877], [4.153, 1.678, -15.842], [7.056, 10.348, -15.728], [4.06, 11.462, -15.783], [1.148, 6.108, -15.75], [6.914, 7.137, -15.662], [1.855, 0.026, -15.05], [3.353, 4.442, -14.985], [4.811, 8.783, -14.965], [7.58, 4.431, -14.957], [0.461, 8.713, -14.89], [6.386, 0.066, -14.901], [8.568, 11.371, -13.912], [8.422, 1.786, -13.966], [5.503, 2.656, -13.92], [2.61, 10.571, -13.846], [2.563, 6.999, -13.84], [5.47, 6.103, -13.801], [1.075, 4.377, -13.568], [2.526, 2.221, -13.574], [5.579, 10.926, -13.265], [4.062, 0.049, -13.22], [6.979, 8.75, -13.078], [8.446, 6.587, -12.978], [1.395, 13.091, -12.365], [4.247, 8.558, -12.356], [3.654, 4.421, -12.235], [7.125, 4.242, -12.226], [0.86, 9.093, -12.206], [7.288, 13.049, -12.087], [2.246, 6.6, -11.011], [6.547, 7.251, -10.844], [6.717, 10.185, -10.766], [2.0, 1.732, -10.744], [2.025, 11.353, -10.758], [6.555, 2.101, -10.602], [0.041, 6.517, -9.354], [4.369, 10.906, -9.384], [4.385, 6.608, -9.271], [4.252, 2.145, -9.231], [8.699, 10.89, -9.103], [8.719, 2.213, -9.071], [-0.018, -0.004, -7.619], [8.716, 4.441, -7.668], [8.74, 8.667, -7.688], [4.381, -0.06, -7.715], [4.36, 4.395, -7.727], [4.341, 8.772, -7.718], [6.537, 13.075, -6.152], [6.537, 4.358, -6.152], [6.537, 8.716, -6.152], [2.179, 0.0, -6.152], [2.179, 4.358, -6.152], [2.179, 8.716, -6.152], [6.537, 10.896, -4.608], [6.537, 2.179, -4.608], [6.537, 6.537, -4.608], [2.179, 10.896, -4.608], [2.179, 2.179, -4.608], [2.179, 6.537, -4.608], [0.0, 10.896, -3.064], [8.716, 2.179, -3.064], [8.716, 6.537, -3.064], [4.358, 10.896, -3.064], [4.358, 2.179, -3.064], [4.358, 6.537, -3.064], [0.0, 0.0, -1.532], [8.716, 4.358, -1.532], [8.716, 8.716, -1.532], [4.358, 0.0, -1.532], [4.358, 4.358, -1.532], [4.358, 8.716, -1.532], [6.537, 13.075, 0.0], [6.537, 4.358, 0.0], [6.537, 8.716, 0.0], [2.179, 0.0, 0.0], [2.179, 4.358, 0.0], [2.179, 8.716, 0.0], [6.537, 10.896, 1.544], [6.537, 2.179, 1.544], [6.537, 6.537, 1.544], [2.179, 10.896, 1.544], [2.179, 2.179, 1.544], [2.179, 6.537, 1.544], [0.0, 10.896, 3.088], [8.716, 2.179, 3.088], [8.716, 6.537, 3.088], [4.358, 10.896, 3.088], [4.358, 2.179, 3.088], [4.358, 6.537, 3.088], [0.0, 0.0, 4.62], [8.716, 4.358, 4.62], [8.716, 8.716, 4.62], [4.358, 0.0, 4.62], [4.358, 4.358, 4.62], [4.358, 8.716, 4.62], [6.537, 13.075, 6.152], [6.537, 4.358, 6.152], [6.537, 8.716, 6.152], [2.179, 0.0, 6.152], [2.179, 4.358, 6.152], [2.179, 8.716, 6.152], [6.492, 10.897, 7.706], [6.66, 2.206, 7.758], [6.566, 6.516, 7.72], [2.043, 10.906, 7.673], [2.206, 2.161, 7.72], [2.151, 6.54, 7.636], [4.298, 6.344, 9.151], [4.229, 10.952, 9.196], [8.639, 10.905, 9.271], [0.058, 6.546, 9.27], [4.422, 2.219, 9.263], [0.12, 2.181, 9.412], [0.995, 4.452, 10.748], [3.921, 8.316, 10.814], [3.701, 4.293, 10.89], [-0.006, 8.717, 10.886], [4.521, 0.179, 10.939], [8.667, 13.01, 11.031], [4.032, 10.635, 11.886], [6.257, 8.451, 11.87], [7.364, 2.098, 12.929], [2.983, 1.898, 12.921], [1.589, 10.896, 12.912], [0.307, 6.315, 12.955], [4.567, 6.357, 12.948], [6.373, 10.923, 13.023], [2.373, 4.575, 13.367], [2.533, 8.26, 13.405], [5.126, 0.262, 13.587], [8.251, 8.939, 13.568], [8.387, 12.694, 13.681], [5.272, 3.732, 13.598], [6.776, 6.449, 14.699], [5.344, 8.647, 14.745], [3.899, 10.761, 14.819], [8.192, 4.228, 14.771], [0.904, 2.071, 14.824], [2.412, 12.937, 14.864], [3.88, 2.661, 15.517], [1.092, 7.035, 15.514], [3.779, 5.755, 15.516], [0.934, 10.155, 15.553], [6.656, 1.472, 15.582], [6.888, 11.436, 15.651], [3.132, 8.582, 16.335], [1.699, 4.262, 16.328], [6.004, 4.242, 16.337], [7.557, 8.613, 16.346], [4.631, 12.976, 16.388], [0.219, 12.978, 16.423], [5.399, 10.243, 17.317], [8.243, 5.905, 17.244], [2.472, 1.541, 17.291], [5.281, 6.971, 17.25], [8.172, 2.613, 17.32], [2.395, 11.312, 17.32], [3.893, 4.272, 18.11], [6.787, 12.977, 18.164], [0.961, 8.592, 18.12], [2.425, 6.427, 18.128], [5.317, 2.093, 18.172], [8.257, 10.788, 18.188], [3.852, 9.109, 18.944], [6.747, 4.789, 18.956], [0.949, 0.422, 18.98], [6.817, 8.083, 18.95], [1.0, 3.749, 18.918], [3.907, 12.439, 18.967], [4.619, 6.438, 19.821], [7.518, 2.064, 19.868], [1.693, 10.791, 19.868], [0.219, 6.425, 19.808], [3.156, 2.076, 19.84], [6.042, 10.788, 19.878], [2.417, 8.114, 20.712], [5.399, 3.703, 20.766], [8.234, 12.411, 20.774], [2.433, 4.758, 20.675], [5.313, 0.415, 20.73], [8.163, 9.18, 20.75], [0.979, 2.015, 21.555], [3.858, 10.814, 21.596], [6.758, 6.441, 21.548], [8.253, 4.221, 21.639], [2.424, 12.961, 21.64], [5.284, 8.629, 21.646]]}}, {"contact_face": "(100)", "contact_strains_percent": [-3.0, -3.0], "area_angstrom2": 95.0, "formula": "Al21Ga20Pt20Sb46Ti55", "electron_barrier_eV": 0.6, "hole_barrier_eV": 0.25, "interface_energy_J_per_m2": 0.72, "rough_electron_barriers_at_the_semiconductors_upper_and_lower_faces_from_the_field_in_its_middle_eV": [0.66, 0.54], "k_mesh": [4, 4, 1], "largest_force_eV_per_angstrom": 0.11, "relaxation_settled": true, "thickest_mixed_layer_angstrom": 3.0, "contact_atoms": 75, "contact_atoms_over_3.6_angstrom_from_the_semiconductors": 37, "structure_from_the_learned_potential": {"lattice_angstrom": [[4.358, 8.716, 0.0], [-8.716, 4.358, 0.0], [-4.636, -1.307, 38.079]], "species": ["Ti", "Ti", "Ti", "Ti", "Pt", "Pt", "Ti", "Pt", "Pt", "Sb", "Ti", "Ti", "Ti", "Ti", "Ti", "Ti", "Ti", "Sb", "Ti", "Ti", "Al", "Pt", "Al", "Al", "Sb", "Sb", "Al", "Sb", "Ti", "Al", "Al", "Sb", "Sb", "Sb", "Sb", "Sb", "Ga", "Ga", "Ga", "Ga", "Ga", "Sb", "Sb", "Sb", "Sb", "Sb", "Al", "Al", "Al", "Al", "Al", "Sb", "Sb", "Sb", "Sb", "Sb", "Ga", "Ga", "Ga", "Ga", "Ga", "Sb", "Sb", "Sb", "Sb", "Sb", "Al", "Al", "Al", "Al", "Al", "Sb", "Sb", "Sb", "Sb", "Sb", "Ga", "Ga", "Ga", "Ga", "Ga", "Sb", "Sb", "Sb", "Sb", "Sb", "Al", "Al", "Al", "Al", "Al", "Sb", "Sb", "Sb", "Sb", "Sb", "Ga", "Ga", "Ga", "Ga", "Ga", "Sb", "Sb", "Sb", "Sb", "Ti", "Sb", "Ti", "Pt", "Sb", "Pt", "Pt", "Ti", "Ti", "Ti", "Ti", "Ti", "Ti", "Ti", "Ti", "Pt", "Ti", "Ti", "Pt", "Ti", "Ti", "Pt", "Ti", "Ti", "Pt", "Ti", "Ti", "Ti", "Ti", "Ti", "Ti", "Ti", "Ti", "Pt", "Pt", "Pt", "Pt", "Ti", "Ti", "Ti", "Ti", "Ti", "Ti", "Ti", "Ti", "Ti", "Ti", "Ti", "Ti", "Ti", "Ti", "Ti", "Ti", "Pt", "Pt", "Pt", "Pt"], "cartesian_positions_angstrom": [[-3.605, 4.45, -15.58], [-1.456, 8.752, -15.588], [2.94, 6.601, -15.546], [0.74, 2.273, -15.5], [-1.444, 3.405, -14.414], [0.793, 7.641, -14.394], [-3.446, 12.535, -14.414], [-5.833, 5.567, -14.324], [-3.676, 9.89, -14.343], [3.005, 9.359, -14.347], [0.642, 10.45, -14.226], [-1.437, 11.405, -14.175], [-5.861, 8.238, -14.146], [-1.408, 6.079, -14.142], [0.781, 4.91, -14.138], [-3.573, 7.191, -14.117], [-3.792, 4.532, -13.061], [-1.428, 8.827, -12.803], [2.995, 6.678, -12.845], [0.566, 2.144, -12.439], [0.29, 6.776, -11.976], [1.768, 8.881, -11.931], [-4.042, 9.002, -11.93], [-5.176, 6.512, -11.862], [-6.648, 4.152, -11.876], [-1.444, 4.071, -11.789], [-4.19, 2.206, -11.64], [1.903, 4.444, -11.494], [-2.432, 6.645, -11.324], [-1.851, 1.614, -10.134], [2.137, 7.298, -10.054], [-4.123, 10.846, -9.449], [-4.193, 6.615, -9.238], [-0.329, 6.532, -9.191], [0.571, 2.092, -9.253], [-4.224, 2.245, -9.025], [-4.37, 4.479, -7.664], [-4.378, 8.788, -7.729], [0.04, -0.051, -7.756], [-0.002, 4.261, -7.737], [-0.029, 8.705, -7.662], [-6.537, 4.358, -6.152], [2.179, 4.358, -6.152], [2.179, 8.716, -6.152], [-2.179, 4.358, -6.152], [-2.179, 8.716, -6.152], [-2.179, 10.896, -4.608], [-6.537, 6.537, -4.608], [2.179, 6.537, -4.608], [-2.179, 2.179, -4.608], [-2.179, 6.537, -4.608], [-4.358, 2.179, -3.064], [-4.358, 6.537, -3.064], [-4.358, 10.896, -3.064], [0.0, 2.179, -3.064], [0.0, 6.537, -3.064], [-4.358, 4.358, -1.532], [-4.358, 8.716, -1.532], [0.0, 0.0, -1.532], [0.0, 4.358, -1.532], [0.0, 8.716, -1.532], [-6.537, 4.358, 0.0], [2.179, 4.358, 0.0], [2.179, 8.716, 0.0], [-2.179, 4.358, 0.0], [-2.179, 8.716, 0.0], [-2.179, 10.896, 1.544], [-6.537, 6.537, 1.544], [2.179, 6.537, 1.544], [-2.179, 2.179, 1.544], [-2.179, 6.537, 1.544], [-4.358, 2.179, 3.088], [-4.358, 6.537, 3.088], [-4.358, 10.896, 3.088], [0.0, 2.179, 3.088], [0.0, 6.537, 3.088], [-4.358, 4.358, 4.62], [-4.358, 8.716, 4.62], [0.0, 0.0, 4.62], [0.0, 4.358, 4.62], [0.0, 8.716, 4.62], [-6.537, 4.358, 6.152], [2.179, 4.358, 6.152], [2.179, 8.716, 6.152], [-2.179, 4.358, 6.152], [-2.179, 8.716, 6.152], [-2.37, 10.925, 7.644], [-6.591, 6.536, 7.736], [2.334, 6.538, 7.73], [-2.226, 2.159, 7.699], [-2.09, 6.524, 7.658], [-0.18, 10.874, 9.063], [-4.28, 6.632, 9.138], [0.116, 6.587, 9.161], [-0.099, 1.948, 9.313], [-4.293, 10.842, 9.49], [0.095, 4.292, 10.507], [-4.359, 4.379, 10.548], [-0.712, 8.66, 10.711], [-3.552, 8.582, 10.969], [4.214, 8.581, 11.296], [-6.278, 8.155, 11.806], [1.351, 10.093, 11.84], [-2.066, 5.014, 11.959], [-6.318, 5.2, 12.257], [-1.96, 7.939, 13.189], [-1.864, 10.669, 13.355], [-4.059, 3.738, 13.437], [2.88, 8.558, 13.493], [0.651, 6.94, 13.521], [0.507, 4.231, 13.608], [-4.011, 6.438, 13.596], [-4.49, 9.546, 13.626], [-1.317, 2.482, 13.635], [-3.535, 12.574, 14.373], [-6.259, 7.169, 14.592], [0.497, 9.657, 14.586], [-1.719, 5.321, 14.709], [2.209, 7.487, 15.92], [-3.392, 7.503, 15.914], [-2.79, 3.113, 15.958], [-2.293, 9.657, 15.927], [1.027, 5.304, 16.002], [-0.645, 7.487, 16.02], [-5.49, 3.071, 16.053], [-4.435, 5.278, 16.086], [-5.008, 9.648, 16.118], [-0.082, 3.165, 16.162], [-1.184, 0.94, 16.147], [-7.153, 5.346, 16.246], [-6.031, 7.542, 17.328], [-1.744, 5.292, 17.33], [-3.887, 11.791, 17.263], [0.474, 9.65, 17.271], [-3.875, 9.135, 18.636], [0.455, 6.948, 18.612], [-6.073, 4.746, 18.665], [-1.726, 2.58, 18.651], [-3.888, 6.398, 18.614], [0.473, 4.225, 18.637], [-1.714, 10.748, 18.592], [2.659, 8.568, 18.625], [2.653, 5.879, 18.657], [-1.71, 8.024, 18.536], [0.467, 1.48, 18.715], [-3.878, 3.647, 18.616], [-6.053, 7.503, 19.899], [-1.715, 5.282, 19.915], [-3.898, 11.828, 19.954], [0.474, 9.669, 19.892], [-2.228, 9.67, 21.207], [2.117, 7.492, 21.226], [-4.428, 5.314, 21.206], [-0.069, 3.126, 21.25], [-3.347, 7.48, 21.194], [1.044, 5.278, 21.196], [-5.515, 3.117, 21.195], [-1.186, 0.95, 21.282], [-4.966, 9.647, 21.235], [-0.601, 7.484, 21.111], [-7.15, 5.313, 21.251], [-2.81, 3.114, 21.26]]}, "structure_relaxed_in_r2scan": {"lattice_angstrom": [[4.358, 8.716, 0.0], [-8.716, 4.358, 0.0], [-4.651, -1.306, 38.04]], "species": ["Ti", "Ti", "Ti", "Ti", "Pt", "Pt", "Ti", "Pt", "Pt", "Sb", "Ti", "Ti", "Ti", "Ti", "Ti", "Ti", "Ti", "Sb", "Ti", "Ti", "Al", "Pt", "Al", "Al", "Sb", "Sb", "Al", "Sb", "Ti", "Al", "Al", "Sb", "Sb", "Sb", "Sb", "Sb", "Ga", "Ga", "Ga", "Ga", "Ga", "Sb", "Sb", "Sb", "Sb", "Sb", "Al", "Al", "Al", "Al", "Al", "Sb", "Sb", "Sb", "Sb", "Sb", "Ga", "Ga", "Ga", "Ga", "Ga", "Sb", "Sb", "Sb", "Sb", "Sb", "Al", "Al", "Al", "Al", "Al", "Sb", "Sb", "Sb", "Sb", "Sb", "Ga", "Ga", "Ga", "Ga", "Ga", "Sb", "Sb", "Sb", "Sb", "Sb", "Al", "Al", "Al", "Al", "Al", "Sb", "Sb", "Sb", "Sb", "Sb", "Ga", "Ga", "Ga", "Ga", "Ga", "Sb", "Sb", "Sb", "Sb", "Ti", "Sb", "Ti", "Pt", "Sb", "Pt", "Pt", "Ti", "Ti", "Ti", "Ti", "Ti", "Ti", "Ti", "Ti", "Pt", "Ti", "Ti", "Pt", "Ti", "Ti", "Pt", "Ti", "Ti", "Pt", "Ti", "Ti", "Ti", "Ti", "Ti", "Ti", "Ti", "Ti", "Pt", "Pt", "Pt", "Pt", "Ti", "Ti", "Ti", "Ti", "Ti", "Ti", "Ti", "Ti", "Ti", "Ti", "Ti", "Ti", "Ti", "Ti", "Ti", "Ti", "Pt", "Pt", "Pt", "Pt"], "cartesian_positions_angstrom": [[-3.579, 4.459, -15.567], [-1.444, 8.701, -15.558], [2.945, 6.58, -15.474], [0.746, 2.269, -15.483], [-1.431, 3.396, -14.407], [0.777, 7.649, -14.337], [-3.453, 12.56, -14.412], [-5.839, 5.553, -14.316], [-3.656, 9.884, -14.329], [3.0, 9.343, -14.323], [0.646, 10.45, -14.254], [-1.451, 11.403, -14.265], [-5.841, 8.23, -14.238], [-1.408, 6.05, -14.142], [0.803, 4.927, -14.216], [-3.601, 7.166, -14.188], [-3.815, 4.548, -13.032], [-1.414, 8.814, -12.785], [3.002, 6.66, -12.81], [0.565, 2.149, -12.448], [0.308, 6.747, -11.952], [1.749, 8.874, -11.896], [-4.035, 8.976, -11.941], [-5.188, 6.541, -11.87], [-6.6, 4.171, -11.875], [-1.477, 4.067, -11.804], [-4.202, 2.215, -11.646], [1.922, 4.418, -11.539], [-2.434, 6.631, -11.294], [-1.825, 1.651, -10.158], [2.175, 7.267, -10.075], [-4.107, 10.85, -9.431], [-4.2, 6.626, -9.235], [-0.282, 6.545, -9.184], [0.595, 2.085, -9.246], [-4.209, 2.238, -9.037], [-4.363, 4.476, -7.662], [-4.38, 8.795, -7.721], [0.039, -0.059, -7.744], [-0.0, 4.258, -7.737], [-0.03, 8.712, -7.641], [-6.537, 4.358, -6.152], [2.179, 4.358, -6.152], [2.179, 8.716, -6.152], [-2.179, 4.358, -6.152], [-2.179, 8.716, -6.152], [-2.179, 10.896, -4.608], [-6.537, 6.537, -4.608], [2.179, 6.537, -4.608], [-2.179, 2.179, -4.608], [-2.179, 6.537, -4.608], [-4.358, 2.179, -3.064], [-4.358, 6.537, -3.064], [-4.358, 10.896, -3.064], [0.0, 2.179, -3.064], [0.0, 6.537, -3.064], [-4.358, 4.358, -1.532], [-4.358, 8.716, -1.532], [0.0, 0.0, -1.532], [0.0, 4.358, -1.532], [0.0, 8.716, -1.532], [-6.537, 4.358, 0.0], [2.179, 4.358, 0.0], [2.179, 8.716, 0.0], [-2.179, 4.358, 0.0], [-2.179, 8.716, 0.0], [-2.179, 10.896, 1.544], [-6.537, 6.537, 1.544], [2.179, 6.537, 1.544], [-2.179, 2.179, 1.544], [-2.179, 6.537, 1.544], [-4.358, 2.179, 3.088], [-4.358, 6.537, 3.088], [-4.358, 10.896, 3.088], [0.0, 2.179, 3.088], [0.0, 6.537, 3.088], [-4.358, 4.358, 4.62], [-4.358, 8.716, 4.62], [0.0, 0.0, 4.62], [0.0, 4.358, 4.62], [0.0, 8.716, 4.62], [-6.537, 4.358, 6.152], [2.179, 4.358, 6.152], [2.179, 8.716, 6.152], [-2.179, 4.358, 6.152], [-2.179, 8.716, 6.152], [-2.371, 10.932, 7.632], [-6.579, 6.538, 7.74], [2.327, 6.534, 7.739], [-2.208, 2.163, 7.714], [-2.073, 6.523, 7.672], [-0.192, 10.871, 9.06], [-4.266, 6.663, 9.163], [0.129, 6.599, 9.216], [-0.068, 1.958, 9.347], [-4.284, 10.853, 9.479], [0.117, 4.292, 10.576], [-4.393, 4.383, 10.525], [-0.676, 8.696, 10.758], [-3.513, 8.633, 10.984], [4.172, 8.568, 11.304], [-6.22, 8.162, 11.827], [1.429, 10.117, 11.827], [-2.12, 5.028, 11.93], [-6.304, 5.198, 12.312], [-1.993, 7.95, 13.223], [-1.865, 10.681, 13.382], [-4.05, 3.712, 13.485], [2.854, 8.536, 13.518], [0.596, 6.937, 13.56], [0.488, 4.202, 13.572], [-4.029, 6.411, 13.608], [-4.446, 9.479, 13.627], [-1.292, 2.468, 13.67], [-3.601, 12.518, 14.458], [-6.244, 7.216, 14.623], [0.514, 9.654, 14.518], [-1.76, 5.279, 14.666], [2.182, 7.476, 15.946], [-3.392, 7.469, 15.954], [-2.806, 3.091, 15.961], [-2.281, 9.647, 15.989], [0.991, 5.273, 16.015], [-0.667, 7.491, 15.989], [-5.479, 3.075, 16.113], [-4.448, 5.287, 16.114], [-5.011, 9.644, 16.104], [-0.071, 3.161, 16.189], [-1.206, 0.927, 16.178], [-7.148, 5.35, 16.228], [-6.026, 7.558, 17.306], [-1.741, 5.306, 17.288], [-3.887, 11.764, 17.243], [0.45, 9.626, 17.248], [-3.887, 9.113, 18.631], [0.438, 6.95, 18.583], [-6.079, 4.755, 18.664], [-1.742, 2.586, 18.636], [-3.892, 6.379, 18.611], [0.452, 4.224, 18.632], [-1.698, 10.744, 18.588], [2.641, 8.573, 18.612], [2.638, 5.868, 18.638], [-1.707, 8.018, 18.567], [0.466, 1.482, 18.687], [-3.878, 3.648, 18.63], [-6.054, 7.517, 19.899], [-1.718, 5.3, 19.935], [-3.913, 11.82, 19.898], [0.478, 9.662, 19.91], [-2.242, 9.686, 21.141], [2.12, 7.493, 21.172], [-4.422, 5.314, 21.192], [-0.071, 3.116, 21.209], [-3.355, 7.47, 21.144], [1.024, 5.272, 21.143], [-5.523, 3.113, 21.171], [-1.181, 0.939, 21.234], [-4.98, 9.643, 21.217], [-0.592, 7.479, 21.115], [-7.154, 5.306, 21.221], [-2.809, 3.119, 21.23]]}}], "notes_on_the_results": {"notes": ["in cell 2 the two interfaces together are rich in the semiconductor's anions, as the search could choose among a face's endings and add atoms; a real contact with fewer to draw on could have another barrier", "in 1 of its 2 cells the two crystals have mixed, so the interface isn't abrupt: the barrier there is that of the mixed layer found, and not of the contact's own crystal and face, and the interface energy includes the heat of that reaction, as far as this thin cell and short search let it go", "the search could add or remove atoms at the chemical potentials given, as if from a reservoir, and the interface energy includes what that gained; had the two crystals been their only source, with pure elements left over or the alloy's proportions shifted, the same cells would give 0.87 J/m², or less if those elements reacted in turn", "along (001) this ordered alloy is a stack of pure planes, and the search tried only three of each face's four endings, so which parent compound's layer meets the contact, and a surplus of up to a plane, may come from that limit or from only a slight preference"]}, "run_times": ["structure search with the learned potential PET-MAD, 2 runs (162 to 188 atoms): 774 to 1,344 s each on 16 vCPUs (AMD EPYC, Intel Xeon).", "r²SCAN relaxation in our DFT code (188 atoms): 140 s on 60 vCPUs (AMD EPYC).", "r²SCAN single point in our DFT code (188 atoms): 300 s on 60 vCPUs (AMD EPYC).", "r²SCAN relaxation in our DFT code (162 atoms): 168 s on 16 vCPUs (AMD EPYC).", "r²SCAN single point in our DFT code (162 atoms): 166 s on 60 vCPUs (AMD EPYC)."]}